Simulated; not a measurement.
{"formula": "Hg2SeAt", "space_group": "C2", "property": "electric field gradients and quadrupole couplings", "method": {"name": "r²SCAN+rVV10", "program": "dft", "known_error": "These runs use's own PAW data, which differ from the ground state's."}, "notes": ["The gradients are for atoms at rest. Vzz is the tensor's principal value of largest size. A coupling is the size of eQVzz/h, for the isotope's tabulated quadrupole moment Q (Stone, IAEA, INDC(NDS)-0833, 2021). A site's number counts its element's sites in the structure's order.", "Spin–orbit coupling is left out, which can move the gradients at and beside Hg and At. In our tests it moved some heavy elements' by next to nothing, and Bi's in Bi₂Se₃ by over half.", "The remaining notes are on the crystal's structure and ground state.", "Nearly all the compounds of At from which the hull is built are copies of like elements' compounds, so a missing competing phase is likelier than usual.", "Spin–orbit coupling, left out unless a result names it, is strong in At. In our r²SCAN tests it raised four astatides' formation energies by 0.2 eV per At atom, lowered KAtF₄'s by as much, and narrowed the astatides' gaps by up to 0.9 eV.", "The ground state's two gaps alone don't show whether spin–orbit coupling has inverted the bands.", "The gap in r²SCAN+rVV10 is typically 20 to 30% too narrow, by our tests.", "With spin–orbit coupling a gap in r²SCAN+rVV10 is usually too narrow, unless the bands are inverted, so it needn't be nearer the real one than the gap without."], "caution": "Some of these results are doubtful; see the notes after them.", "structure": {"cell": {"a": 11.252, "b": 8.537, "c": 7.104, "beta": 127.12}, "sites": [["Hg", "2a", 0, 0, 0], ["Hg", "2b", 0, 0.1937, 0.5], ["Hg", "4c", 0.1272, 0.5415, 0.033], ["Se", "4c", 0.1641, 0.1972, 0.94], ["At", "4c", 0.1764, 0.836, 0.4461]], "relaxed_in": "r²SCAN+rVV10", "starting_structure": "a guess, made by putting other elements into another crystal's structure, with its cell estimated from like compounds, by learned potentials and a fit to DFT's volumes"}, "values": {"sites": {"Hg1": {"Vzz_1e21_V_per_m2": -5.78, "asymmetry": 0.11, "Vzz_axis": "at 61° to its shortest bond (to Se)", "isotope": "201Hg", "quadrupole_coupling_size_MHz": 54.1, "highest_NQR_line_MHz": 27.1}, "Hg2": {"Vzz_1e21_V_per_m2": -61.6, "asymmetry": 0.12, "Vzz_axis": "towards a neighbouring Se", "isotope": "201Hg", "quadrupole_coupling_size_MHz": 576, "highest_NQR_line_MHz": 289}, "Hg3": {"Vzz_1e21_V_per_m2": -48.3, "asymmetry": 0.31, "Vzz_axis": "at 13° to its shortest bond (to Se)", "isotope": "201Hg", "quadrupole_coupling_size_MHz": 452, "highest_NQR_line_MHz": 230}, "Se": {"Vzz_1e21_V_per_m2": -15.3, "asymmetry": 0.81}, "At": {"Vzz_1e21_V_per_m2": 95.9, "asymmetry": 0.26}}}, "ground_state": {"method": "r²SCAN+rVV10", "program": "dft", "energy_above_hull_meV_per_atom": 30, "magnetic_order": "none"}, "notes_on_the_results": {"notes": ["We haven't compared a gradient at Hg1, Hg2, Hg3 and At with measurement, so the known error doesn't cover it.", "Where the asymmetry is near 1, Vzz's sign and axis say little.", "The remaining notes are on the crystal's structure and ground state.", "The crystal's relaxation moved far from the starting structure."]}, "run_times": {"this_property": ["r²SCAN+rVV10 single point with electric field gradients (8 atoms, 150 k-points): 52 s on 4 vCPUs (Intel Xeon)."]}}